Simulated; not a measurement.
{"material": "amorphous SiO₂/largely crystalline HfO₂ with an oxide layer of 50% La and 50% Mo", "family": "dipole layers between amorphous silica and largely crystalline hafnia", "design": {"dopant": "La", "codopant": "Mo", "share": 50}, "added_cations_1e14_per_cm2": {"La": 3.63, "Mo": 3.63}, "method": "Learned potentials made this structure. NEP89 quenched the two films, and PET-MAD relaxed them, and then, with every mass set to 25 u, melted the middle of the stack at 5000 K, held it at 3200 K for 4.5 ps, cooled it to 1400 K in 9 ps and then to 100 K, and relaxed it. r²SCAN at 500 eV (PAW, Γ point, dipole correction) then relaxed it for up to 12 steps, towards 0.12 eV/Å. Atoms tagged 0 stayed where the potentials put them, and those tagged 2 moved as one body. The undoped stacks' and crystalline oxides' values were calculated beforehand in the DFT code, with the same PAW files. A threshold shift is the vacuum step of a blank, which is the same stack with a layer of HfO₂, less this stack's.", "check_against_measurements": "This method missed its check: for six elements, differences between mean shifts were 0.32 V off, where 0.25 was allowed and predicting no change gives 0.44. That supports a large change's direction, and not its size. The other quantities are unchecked. No measured shift was compared for Mo.", "limits": "There is no silicon channel, gate metal or fixed charge, and the layer was put at the interface by hand. The potentials have no explicit long-range electrostatics. PET-MAD's energies favour large dipoles more than r²SCAN's do, so it probably exaggerates differences between layers. The slab's free faces can set its gap. The melt's height is fixed by an assumed volume for each oxide, which the added thickness mostly repeats.", "note": "This is one small glass. Its step scatters from glass to glass by 0.6 to 1.2 V, depending on the layer, so only the mean of many is a prediction. A state's shares are as the DFT code divides it among the atoms, and another division would give other shares.", "zero_of_the_shifts": "The blank only adds HfO₂ to HfO₂, which should shift nothing, yet its vacuum step lies 0.26 ± 0.05 V from that of the stack with no layer, for an unknown cause. So the zero of these shifts is unsure by about that much, and those from the blank were mostly more negative than the measured ones.", "threshold_shift_of_all_cells_V": {"mean": -0.446, "standard_error": 0.066, "cells": 127, "mean_from_the_stack_with_no_layer": -0.179}, "r2SCAN": {"vacuum_step_hafnia_less_silica_eV": -1.069, "slab_gap_eV": 2.654, "highest_filled_state_shares": {"Si": 0.0, "O": 0.94, "Hf": 0.03, "Mo": 0.01, "La": 0.01}, "lowest_empty_state_shares": {"Si": 0.01, "O": 0.39, "Hf": 0.02, "Mo": 0.55, "La": 0.03}, "threshold_shift_V": -0.179, "largest_force_left_eV_per_angstrom": 0.079, "dopants": {"La": {"effective_coordination_number": 5.02, "oxygen_bond_angstrom": 2.419, "share_of_its_oxygens_on_Si": 0.45, "share_of_its_oxygens_on_Hf": 0.5}, "Mo": {"effective_coordination_number": 4.01, "oxygen_bond_angstrom": 1.792, "share_of_its_oxygens_on_Si": 0.28, "share_of_its_oxygens_on_Hf": 0.44}}, "Si_O_Si_bridges": 42, "oxygens_on_one_Si": 12, "O_O_bonds": 0}, "structure_from_the_learned_potentials": {"cell_angstrom": [10.5, 10.5, 30.0], "elements": "Si O O O O O O Si O Si O O Si O Si Si O O O O O O O Si O Si Si Si O Si O O Si O Si O O O Si Si O O O O O O Si Si O O O O O O Si Si O O O O O Si Si O O O O Si O Si O Si Hf O O Hf O O Hf Hf Hf O O Hf O O Hf O O O O O O Hf Hf O O Hf O O O O O O O O Hf O O Hf O O Hf Hf O O Hf O O O O O O Hf O Hf O O O Hf O O O Hf Hf Hf Hf O O O O O Hf Hf Mo Mo O La Mo O O O O O La O La O Mo O O La O O O O O O O O", "tags": "11101010101011101001100101010110001111101001011000011100110100110100000121111222111222112121221211121112111222122122121122212111121221212121222211111111111111111111111111", "positions_angstrom": [[8.254, 3.861, 11.911], [2.816, 10.234, 11.115], [9.04, 9.685, 14.027], [4.388, 4.452, 6.063], [2.345, 7.738, 11.758], [7.135, 4.186, 5.996], [2.448, 7.41, 17.474], [8.097, 5.47, 6.372], [8.528, 10.388, 10.856], [2.338, 1.19, 5.808], [6.425, 1.239, 9.821], [5.652, 2.505, 7.44], [5.849, 7.675, 9.593], [7.077, 6.655, 9.796], [7.608, 4.917, 17.318], [0.326, 8.301, 8.432], [5.578, 0.039, 14.603], [5.387, 7.601, 8.041], [7.51, 8.94, 6.974], [6.856, 8.291, 13.724], [4.446, 8.682, 12.948], [2.685, 3.723, 7.775], [7.8, 0.941, 7.565], [2.825, 1.379, 11.287], [9.202, 10.196, 5.419], [6.882, 10.46, 10.71], [0.176, 9.542, 5.75], [8.466, 8.29, 13.484], [9.549, 5.746, 5.671], [8.581, 5.465, 14.545], [8.728, 7.969, 11.91], [5.148, 8.707, 5.779], [6.307, 1.23, 8.212], [0.181, 9.492, 7.364], [1.812, 9.017, 10.92], [4.235, 3.769, 14.941], [9.521, 8.323, 9.399], [4.661, 7.321, 10.622], [7.353, 5.218, 9.124], [5.132, 10.328, 6.035], [9.831, 4.534, 15.025], [1.743, 5.409, 5.835], [5.978, 4.854, 8.277], [1.291, 1.803, 11.697], [0.517, 6.892, 7.642], [3.198, 1.866, 9.731], [3.912, 7.466, 12.045], [0.481, 6.482, 6.068], [0.49, 7.967, 5.282], [2.345, 2.781, 5.35], [3.814, 0.568, 5.49], [6.432, 9.136, 9.937], [1.612, 8.587, 9.373], [0.132, 5.434, 10.107], [2.765, 4.144, 6.205], [6.256, 7.944, 6.71], [7.77, 4.298, 10.41], [3.956, 1.856, 12.28], [8.501, 5.274, 7.947], [7.746, 2.381, 12.258], [6.557, 0.323, 5.372], [7.849, 10.387, 6.303], [5.752, 9.468, 13.467], [0.316, 9.482, 11.45], [1.267, 0.123, 5.178], [0.853, 2.842, 9.224], [5.297, 0.058, 7.661], [2.272, 2.344, 8.521], [1.971, 1.234, 7.391], [5.749, 4.013, 6.886], [7.004, 6.656, 6.092], [9.378, 8.976, 10.849], [9.931, 2.208, 24.387], [5.419, 9.105, 19.185], [7.666, 2.011, 19.192], [8.473, 5.745, 20.468], [8.115, 0.38, 21.152], [3.533, 3.957, 24.814], [2.09, 7.456, 23.292], [4.681, 5.705, 24.38], [7.621, 2.131, 16.99], [0.679, 2.303, 14.801], [1.171, 3.59, 17.345], [9.929, 5.707, 24.395], [5.931, 5.706, 22.795], [5.973, 0.455, 24.761], [8.844, 2.384, 20.71], [1.228, 9.079, 15.015], [8.781, 7.458, 24.822], [2.287, 7.384, 21.115], [8.784, 0.464, 24.822], [0.163, 1.841, 19.83], [8.782, 3.956, 24.817], [4.679, 9.203, 24.385], [9.199, 8.922, 20.839], [0.68, 9.201, 22.81], [2.843, 9.194, 19.261], [3.984, 2.3, 20.928], [4.798, 7.475, 21.229], [0.724, 3.959, 24.76], [6.95, 0.3, 17.375], [4.147, 6.113, 12.942], [9.915, 4.234, 20.254], [3.208, 9.204, 22.998], [2.279, 4.435, 11.341], [2.078, 5.509, 19.29], [1.338, 7.59, 19.258], [8.46, 2.209, 22.998], [0.724, 0.457, 24.76], [7.346, 7.458, 23.288], [10.022, 7.062, 20.138], [3.532, 7.455, 24.812], [9.931, 9.207, 24.397], [3.796, 5.905, 20.75], [8.459, 9.21, 23.011], [3.205, 5.706, 22.996], [1.608, 0.454, 19.384], [0.687, 2.206, 22.804], [0.226, 8.38, 17.556], [6.429, 7.957, 16.841], [0.679, 5.71, 22.808], [3.211, 2.204, 23.003], [5.973, 3.962, 24.76], [1.211, 3.721, 19.619], [3.533, 0.454, 24.816], [6.821, 0.086, 19.385], [8.293, 9.246, 19.118], [2.841, 2.287, 19.193], [0.43, 9.482, 20.041], [7.347, 0.459, 23.294], [7.758, 7.474, 21.227], [8.458, 5.709, 23.007], [5.972, 7.452, 24.756], [4.656, 7.979, 17.625], [7.344, 3.959, 23.288], [4.141, 9.272, 20.823], [4.679, 2.206, 24.392], [2.356, 3.814, 21.254], [5.933, 2.212, 22.81], [7.627, 2.301, 15.092], [0.723, 7.458, 24.77], [5.934, 9.202, 22.803], [2.095, 3.955, 23.287], [2.096, 0.455, 23.289], [10.438, 3.103, 16.147], [0.778, 3.988, 10.706], [6.359, 3.833, 17.35], [4.112, 4.36, 17.83], [1.806, 9.086, 16.612], [6.281, 10.442, 12.197], [7.896, 4.904, 13.158], [4.36, 6.242, 16.032], [2.009, 5.436, 14.786], [1.521, 0.251, 17.384], [9.9, 1.184, 12.922], [2.664, 0.512, 21.192], [8.348, 8.873, 16.706], [5.187, 0.691, 20.581], [3.684, 5.419, 14.607], [3.628, 9.289, 16.447], [4.54, 6.304, 18.841], [5.745, 2.101, 13.638], [7.719, 5.837, 18.623], [4.689, 4.02, 20.204], [7.592, 5.598, 15.839], [9.886, 3.648, 12.004], [9.653, 1.616, 16.806], [9.043, 7.02, 14.34], [8.872, 3.878, 17.334], [7.64, 3.967, 21.201]]}, "structure_after_r2SCAN": {"cell_angstrom": [10.5, 10.5, 30.0], "elements": "Si O O O O O O Si O Si O O Si O Si Si O O O O O O O Si O Si Si Si O Si O O Si O Si O O O Si Si O O O O O O Si Si O O O O O O Si Si O O O O O Si Si O O O O Si O Si O Si Hf O O Hf O O Hf Hf Hf O O Hf O O Hf O O O O O O Hf Hf O O Hf O O O O O O O O Hf O O Hf O O Hf Hf O O Hf O O O O O O Hf O Hf O O O Hf O O O Hf Hf Hf Hf O O O O O Hf Hf Mo Mo O La Mo O O O O O La O La O Mo O O La O O O O O O O O", "tags": "11101010101011101001100101010110001111101001011000011100110100110100000121111222111222112121221211121112111222122122121122212111121221212121222211111111111111111111111111", "positions_angstrom": [[8.195, 3.821, 11.86], [2.766, 10.213, 11.131], [8.959, 9.661, 13.928], [4.388, 4.452, 6.063], [2.315, 7.695, 11.74], [7.135, 4.186, 5.996], [2.048, 7.27, 17.319], [8.097, 5.47, 6.372], [8.497, 10.354, 10.827], [2.338, 1.19, 5.808], [6.411, 1.226, 9.818], [5.652, 2.505, 7.44], [5.831, 7.656, 9.593], [7.069, 6.647, 9.794], [7.28, 4.799, 17.16], [0.326, 8.301, 8.432], [5.472, 0.038, 14.569], [5.387, 7.601, 8.041], [7.51, 8.94, 6.974], [6.791, 8.287, 13.761], [4.41, 8.653, 12.9], [2.685, 3.723, 7.775], [7.8, 0.941, 7.565], [2.784, 1.357, 11.269], [9.202, 10.196, 5.419], [6.852, 10.443, 10.705], [0.176, 9.542, 5.75], [8.393, 8.254, 13.442], [9.549, 5.746, 5.671], [8.431, 5.419, 14.475], [8.631, 7.929, 11.867], [5.148, 8.707, 5.779], [6.307, 1.23, 8.212], [0.181, 9.492, 7.364], [1.776, 8.988, 10.93], [4.006, 3.626, 14.794], [9.509, 8.302, 9.38], [4.633, 7.278, 10.596], [7.35, 5.218, 9.113], [5.132, 10.328, 6.035], [9.648, 4.48, 14.975], [1.743, 5.409, 5.835], [5.978, 4.854, 8.277], [1.263, 1.805, 11.66], [0.517, 6.892, 7.642], [3.192, 1.837, 9.72], [3.884, 7.42, 12.018], [0.481, 6.482, 6.068], [0.49, 7.967, 5.282], [2.345, 2.781, 5.35], [3.814, 0.568, 5.49], [6.389, 9.122, 9.94], [1.606, 8.588, 9.371], [0.108, 5.39, 10.144], [2.765, 4.144, 6.205], [6.256, 7.944, 6.71], [7.748, 4.258, 10.358], [3.935, 1.824, 12.247], [8.501, 5.274, 7.947], [7.645, 2.355, 12.192], [6.557, 0.323, 5.372], [7.849, 10.387, 6.303], [5.687, 9.455, 13.448], [0.269, 9.415, 11.453], [1.267, 0.123, 5.178], [0.847, 2.835, 9.207], [5.297, 0.058, 7.661], [2.272, 2.344, 8.521], [1.971, 1.234, 7.391], [5.749, 4.013, 6.886], [7.004, 6.656, 6.092], [9.333, 8.934, 10.834], [9.394, 2.072, 24.217], [4.985, 8.976, 19.065], [7.294, 1.892, 19.063], [8.035, 5.603, 20.33], [7.644, 0.239, 21.004], [2.996, 3.821, 24.643], [1.554, 7.32, 23.122], [4.145, 5.569, 24.209], [7.387, 1.987, 16.916], [0.379, 2.125, 14.767], [0.864, 3.513, 17.211], [9.392, 5.571, 24.225], [5.394, 5.57, 22.624], [5.436, 0.319, 24.591], [8.437, 2.261, 20.601], [0.974, 8.882, 14.799], [8.244, 7.322, 24.652], [1.782, 7.265, 20.961], [8.248, 0.328, 24.651], [-0.26, 1.716, 19.696], [8.245, 3.82, 24.647], [4.143, 9.067, 24.215], [8.751, 8.776, 20.694], [0.144, 9.065, 22.64], [2.403, 9.052, 19.094], [3.494, 2.153, 20.787], [4.28, 7.339, 21.079], [0.187, 3.823, 24.59], [6.593, 0.2, 17.242], [4.133, 6.068, 12.902], [9.478, 4.098, 20.133], [2.672, 9.068, 22.828], [2.274, 4.385, 11.336], [1.627, 5.396, 19.151], [0.881, 7.457, 19.073], [7.923, 2.072, 22.828], [0.188, 0.321, 24.59], [6.809, 7.322, 23.118], [9.558, 6.938, 19.958], [2.996, 7.319, 24.642], [9.395, 9.071, 24.227], [3.289, 5.754, 20.595], [7.922, 9.074, 22.84], [2.668, 5.57, 22.826], [1.155, 0.318, 19.19], [0.151, 2.07, 22.634], [-0.16, 8.244, 17.346], [5.976, 7.769, 16.725], [0.142, 5.574, 22.638], [2.675, 2.068, 22.833], [5.437, 3.826, 24.59], [0.757, 3.596, 19.418], [2.997, 0.318, 24.646], [6.387, -0.032, 19.239], [7.826, 9.092, 18.986], [2.392, 2.144, 19.033], [-0.041, 9.359, 19.842], [6.81, 0.322, 23.123], [7.302, 7.332, 21.075], [7.921, 5.573, 22.837], [5.436, 7.316, 24.586], [4.223, 7.819, 17.531], [6.807, 3.823, 23.118], [3.668, 9.142, 20.675], [4.143, 2.07, 24.222], [1.869, 3.682, 21.086], [5.397, 2.076, 22.639], [7.735, 2.252, 15.022], [0.186, 7.322, 24.6], [5.397, 9.066, 22.633], [1.558, 3.819, 23.117], [1.559, 0.318, 23.119], [10.09, 2.968, 16.066], [0.762, 3.939, 10.724], [6.056, 3.688, 17.119], [3.748, 4.168, 17.703], [1.459, 8.936, 16.419], [6.261, 10.417, 12.196], [7.782, 4.883, 13.063], [3.975, 6.059, 15.961], [1.777, 5.296, 14.45], [1.17, 0.098, 17.183], [9.791, 1.138, 12.875], [2.181, 0.367, 21.028], [7.914, 8.64, 16.626], [4.723, 0.586, 20.399], [3.459, 5.277, 14.453], [3.284, 9.117, 16.264], [4.101, 6.124, 18.72], [5.682, 2.096, 13.606], [7.302, 5.715, 18.473], [4.222, 3.865, 20.078], [7.354, 5.534, 15.704], [9.816, 3.586, 11.972], [9.395, 1.523, 16.922], [8.923, 6.97, 14.306], [8.572, 3.808, 17.262], [7.185, 3.829, 21.042]]}, "run_times": ["melt and quench of 2 cells with the learned potential PET-MAD, 64 runs (170 atoms): 2,538 to 6,444 s each on 4 vCPUs (AMD EPYC, Intel Xeon).", "r²SCAN relaxation, 128 runs (170 atoms): 143 to 1,009 s each on 16 vCPUs (AMD EPYC, Intel Xeon).", "HSE06 single point, 4 runs (170 atoms): 505 to 1,265 s each on 16 vCPUs (AMD EPYC, Intel Xeon)."]}